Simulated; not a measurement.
{"formula": "Y4Ru3Ag", "space_group": "P4/mmm", "property": "electric field gradients and quadrupole couplings", "method": {"name": "r²SCAN", "program": "dft", "known_error": "In our tests on 74 crystals, 83 quadrupole couplings of various elements lay typically 10% from the measured ones, and within 25% four times in five, though small ones can be far off."}, "notes": ["The gradients are for atoms at rest. Vzz is the tensor's principal value of largest size. A coupling is the size of eQVzz/h, for the isotope's tabulated quadrupole moment Q (Stone, IAEA, INDC(NDS)-0833, 2021). A site's number counts its element's sites in the structure's order."], "caution": "Some of these results are doubtful; see the notes after them.", "structure": {"cell": {"a": 3.42, "c": 14.106}, "sites": [["Y", "2g", 0, 0, 0.1189], ["Y", "2g", 0, 0, 0.3553], ["Ru", "1c", 0.5, 0.5, 0], ["Ru", "2h", 0.5, 0.5, 0.2439], ["Ag", "1d", 0.5, 0.5, 0.5]], "relaxed_in": "r²SCAN", "starting_structure": "a guess, made by putting other elements into another crystal's structure, and relaxing or resizing it with learned potentials"}, "values": {"sites": {"Y1": {"Vzz_1e21_V_per_m2": -0.41, "asymmetry": 0.0}, "Y2": {"Vzz_1e21_V_per_m2": 1.73, "asymmetry": 0.0}, "Ru1": {"Vzz_1e21_V_per_m2": 0.81, "asymmetry": 0.0, "Vzz_axis": "along c", "isotope": "101Ru", "quadrupole_coupling_size_MHz": 9.04, "highest_NQR_line_MHz": 2.71}, "Ru2": {"Vzz_1e21_V_per_m2": 2.59, "asymmetry": 0.0, "Vzz_axis": "along c", "isotope": "101Ru", "quadrupole_coupling_size_MHz": 28.9, "highest_NQR_line_MHz": 8.66}, "Ag": {"Vzz_1e21_V_per_m2": -4.98, "asymmetry": 0.0}}}, "ground_state": {"method": "r²SCAN", "program": "dft", "energy_above_hull_meV_per_atom": 9, "magnetic_order": "none"}, "notes_on_the_results": {"notes": ["At Ru1, a coarser mesh of k-points changes the gradient by 17%.", "At Ru2, a coarser mesh of k-points changes the gradient by 7%.", "By Löwdin's projections, Ru1's d orbitals hold 7.58 electrons, and dxy + dx²−y² − (dxz + dyz)/2 − dz² is −0.02, with z along the axis of Vzz; Ru2's d orbitals hold 7.55 electrons, and dxy + dx²−y² − (dxz + dyz)/2 − dz² is −0.04, with z along the axis of Vzz. These counts move charge from anions to cations, so they compare only between sites with like neighbours, and to about 0.03 electron. A positive imbalance makes Vzz more positive, but uneven p orbitals, which aren't counted, often outweigh it.", "At Y1, Y2 and Ag, a coarser mesh of k-points may change the gradient by up to a quarter, or by 0.04 × 10²¹ V/m² where it is small."]}, "run_times": {"this_property": ["r²SCAN single point with electric field gradients (8 atoms, 2,312 k-points): 12 s on 16 vCPUs (AMD EPYC).", "r²SCAN single point with electric field gradients (8 atoms, 1,176 k-points): 28 s on 4 vCPUs (AMD EPYC).", "r²SCAN single point (8 atoms, 600 k-points): 22 s on 4 vCPUs (AMD EPYC).", "Together these used 6.5 vCPU-minutes."]}}